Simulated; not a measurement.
{"formula": "V2B3", "space_group": "Cmcm", "property": "lattice thermal conductivity", "of": {"temperature_K": 600}, "method": {"name": "the phonons' Boltzmann equation with three-phonon, four-phonon and isotope scattering but none by electrons, and wave-like tunnelling between branches, on forces from r²SCAN", "program": "The DFT code, phono3py 4.13 and FourPhonon 1.3, with our own scripts for the force constants", "known_error": "In our test on six metals, against the lattice's part in published calculations that have the electrons' scattering, three came within 15% and three were about 2 to 4 times too high, and four carbides and nitrides that we checked for their high values were 4 to 9 times too high."}, "notes": ["The conductivity is a mean over directions, for the perfect lattice as it is at 0 K, whether or not that survives to this temperature.", "The force constants were fitted to the forces in 128 randomly displaced supercells, without the long-range forces of Born charges, which need a gap.", "In r²SCAN the crystal has no gap, or one of under 0.1 eV. Heat that electrons carry, which is most of a good metal's, is left out, and so is their scattering of phonons. In our test, InAs, InSb and black phosphorus, whose calculated gaps are under 0.1 eV, came within 13% of their measured conductivities. Cu, TiC and θ-TaN came within 15% of the lattice's part in published calculations that have that scattering, but W was 4 times as high. Al was about 2 to 3.5 times as high as published even without it.", "The strongest bonds set the cubic forces' share, which says little of a loosely held atom.", "The carriers' medians are weighted by the heat that each mode carries, and that of the free path needn't be the product of the other two. These medians follow whichever modes still carry the heat, so more scattering can raise them.", "Branches are counted from the lowest at each wavevector.", "The phonons' mesh has 1,014 wavevectors, and a listed mode's share of the heat is that of all its equivalent wavevectors together. The modes nearest Γ also stand for the longer waves that the mesh misses, so their shares, and those of the lowest frequencies, depend on the mesh.", "Tunnelling between branches is in the conductivity, and is left out of the shares of the heat and of the medians. Tunnelling isn't calculated again for any figure in grains, with one isotope or without four-phonon scattering.", "The grains' walls are taken to scatter every phonon.", "The heat capacity and the diffusivity too are the vibrations' alone.", "The supercells' electrons are smeared by 0.2 eV, which weakens any anomaly that comes from the Fermi surface.", "Wavevectors q are in the reciprocal axes of the conventional cell."], "caution": "Some of these results are doubtful; see the notes after them.", "values": {"conductivity_W_per_m_K": 39, "conductivity_by_axis_W_per_m_K": {"a": 41, "b": 28, "c": 48}, "isotopically_pure_conductivity_W_per_m_K": 40, "conductivity_in_100_nm_grains_W_per_m_K": 19, "lattice_thermal_diffusivity_mm2_per_s": 8.9, "isochoric_heat_capacity_MJ_per_m3_K": 4.37, "heat_carriers": {"median_free_path_nm": 130, "median_speed_km_per_s": 6.1, "median_lifetime_ps": 20, "percent_of_heat_capacity_that_carries_half_the_heat": 0.71}, "frequency_below_which_heat_is_carried_cm-1": {"50%": 143, "90%": 248}, "percent_of_heat_by_frequency_cm-1": {"0 to 100": 21, "100 to 150": 30, "150 to 200": 27, "200 to 250": 12, "250 to 300": 5, "over 300": 5}, "percent_of_heat_by_branch": {"1": 29, "2": 21, "3": 33, "4": 5, "5": 4, "6": 1, "7 to 30": 6}, "modes_that_carry_the_most_heat": [{"branch": 3, "at": "q = (0, 1/3, 1/13)", "equivalent_wavevectors": 4, "frequency_cm-1": 114, "speed_km_per_s": 10, "lifetime_ps": 47, "percent_of_heat": 4.2}, {"branch": 3, "at": "q = (1/13, 0, 0)", "equivalent_wavevectors": 2, "frequency_cm-1": 82, "speed_km_per_s": 9.5, "lifetime_ps": 68, "percent_of_heat": 3.2}, {"branch": 3, "at": "q = (1/13, 1/3, 1/13)", "equivalent_wavevectors": 8, "frequency_cm-1": 142, "speed_km_per_s": 9.6, "lifetime_ps": 21, "percent_of_heat": 2.8}, {"branch": 3, "at": "q = (0, 0, 1/13)", "equivalent_wavevectors": 2, "frequency_cm-1": 96, "speed_km_per_s": 11, "lifetime_ps": 45, "percent_of_heat": 2.7}, {"branch": 3, "at": "q = (1/13, 1/3, 0)", "equivalent_wavevectors": 4, "frequency_cm-1": 106, "speed_km_per_s": 9.8, "lifetime_ps": 28, "percent_of_heat": 2.2}, {"branch": 3, "at": "q = (1/13, 0, 1/13)", "equivalent_wavevectors": 4, "frequency_cm-1": 128, "speed_km_per_s": 9.9, "lifetime_ps": 24, "percent_of_heat": 2.0}, {"branch": 1, "at": "q = (1/13, 1/3, 1/13)", "equivalent_wavevectors": 8, "frequency_cm-1": 87, "speed_km_per_s": 6.2, "lifetime_ps": 33, "percent_of_heat": 1.9}, {"branch": 3, "at": "q = (0, 1/3, 0)", "equivalent_wavevectors": 2, "frequency_cm-1": 67, "speed_km_per_s": 11, "lifetime_ps": 45, "percent_of_heat": 1.8}], "heat_capacity_weighted_anharmonic_linewidth_percent_of_frequency": 1.0, "cubic_forces_at_classical_thermal_displacements_percent_of_harmonic": 17, "four_phonon_percent_of_heat_carrying_phonons_scattering": 2, "tunnelling_percent_of_conductivity": 2}, "structure": {"cell": {"a": 3.022, "b": 18.337, "c": 2.97}, "sites": [["V", "4c", 0, 0.0706, 0.25], ["V", "4c", 0, 0.7949, 0.25], ["B", "4c", 0, 0.3823, 0.25], ["B", "4c", 0, 0.4764, 0.25], ["B", "4c", 0, 0.669, 0.25]], "relaxed_in": "r²SCAN", "starting_structure": "a measured one from the Crystallography Open Database"}, "ground_state": {"method": "r²SCAN", "program": "dft", "energy_above_hull_meV_per_atom": 0, "magnetic_order": "none"}, "notes_on_the_results": {"notes": ["Its phonons live so long that scattering by electrons, which is left out, may well dominate. So the conductivity may be several times too high, and fall too fast with temperature.", "The conductivity would be 3% higher without four-phonon scattering, and 2% higher in the relaxation-time approximation.", "Our own correction for the longest sound waves, which phono3py's mesh samples poorly, gives 13% of the conductivity.", "A separate calculation of its harmonic spectrum, by frozen waves, found no imaginary mode at its own wavevectors."]}, "run_times": {"this_property": ["Drawing of randomly displaced supercells: 2 s on 4 vCPUs (Intel Xeon).", "r²SCAN single point, 132 runs: from 8 s (30 atoms, 72 k-points) to 80 s (50 atoms, 120 k-points) on 16 vCPUs, summing to 55 min.", "phono3py and FourPhonon, phonon Boltzmann transport with three-phonon scattering and randomly sampled four-phonon processes, after a fit of force constants to given forces (10 atoms, 1,014 three-phonon q-points): 3.5 min on 16 vCPUs (Intel Xeon).", "Together these used 16 vCPU-hours."]}}